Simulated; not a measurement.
{"formula": "Ca3Au2", "space_group": "P4/mbm", "property": "Mössbauer parameters", "of": {"nucleus": "197Au"}, "method": {"name": "r²SCAN", "program": "dft", "known_error": "Those of linear gold(I) were 11 to 38% too small, and those of square-planar gold(III) up to 1.9 mm/s off, most of all where the measured one is near zero."}, "notes": ["Spin–orbit coupling is left out, which can move the gradients at and beside Au. In our tests it moved some heavy elements' by next to nothing, and Bi's in Bi₂Se₃ by over half.", "The line was fitted to shifts from −1.47 to +2.45 mm/s, so one outside that range may be further off."], "caution": "The crystal's structure or ground state is in some doubt; see the notes after the results.", "values": {"sites": {"Au": {"isomer_shift_mm_per_s": null, "quadrupole_splitting_mm_per_s": -1.04, "Vzz_1e21_V_per_m2": -8.94, "asymmetry": 0.79, "Vzz_axis": "at right angles to c (towards a neighbouring Au)"}}}, "structure": {"cell": {"a": 7.961, "c": 4.257}, "sites": [["Ca", "2a", 0, 0, 0], ["Ca", "4h", 0.1601, 0.6601, 0.5], ["Au", "4g", 0.3662, 0.8662, 0]], "relaxed_in": "r²SCAN", "starting_structure": "a calculated one from the Open Quantum Materials Database"}, "ground_state": {"method": "r²SCAN", "program": "dft", "energy_above_hull_meV_per_atom": 14, "magnetic_order": "none"}, "notes_on_the_results": {"notes": ["The parameters are for atoms at rest. Velocities are for the γ ray of 77.3 keV. The splitting has the sign of eQVzz, for the ground level's tabulated quadrupole moment Q of +547 mb (Stone, IAEA, INDC(NDS)-0833, 2021).", "At Au the isomer shift comes out as +6.85 mm/s.", "By Löwdin's projections in the DFT code, Au's d orbitals hold 9.71 electrons, and dxy + dx²−y² − (dxz + dyz)/2 − dz² is 0.00, with z along the axis of Vzz. These counts move charge from anions to cations, so they compare only between sites with like neighbours, and to about 0.03 electron. A positive imbalance makes Vzz more positive, but uneven p orbitals, which aren't counted, often outweigh it.", "The isomer shift is against a source in Pt, from the density at the nucleus by a straight line that is fitted to the measured shifts of 12 sites. It misses those by nearly a fifth of their range, so the shift isn't given as a value.", "The remaining notes are on the crystal's structure and ground state.", "The crystal lies 14 meV per atom above another structure of this formula, one built by analogy with a form of Eu₃Au₂, in space group R-3."]}, "run_times": {"this_property": ["r²SCAN single point with electric field gradients (10 atoms, 1,536 k-points): 95 s on 4 vCPUs (Intel Xeon).", "r²SCAN single point with electric field gradients on a coarser k-mesh as a check (10 atoms, 704 k-points): 46 s on 4 vCPUs (Intel Xeon).", "r²SCAN single point (10 atoms, 350 k-points): 24 s on 4 vCPUs (AMD EPYC).", "Together these used 11 vCPU-minutes."]}}